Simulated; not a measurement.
{"formula": "CH2HgN5", "space_group": "P2_1/c", "property": "lattice thermal conductivity", "of": {"temperature_K": 600}, "method": {"name": "the phonons' Boltzmann equation with three-phonon, four-phonon and isotope scattering, and wave-like tunnelling between branches, on forces from r²SCAN+rVV10", "program": "The DFT code, phono3py 4.13 and FourPhonon 1.3, with our own scripts for the force constants", "known_error": "In our tests near 300 K, some in PBEsol, crystals that were too anharmonic for this method or had imaginary modes came out at 0.3 to 4 times the measured value."}, "notes": ["Wavevectors q are in the reciprocal axes of the conventional cell.", "The values leave out spin–orbit coupling.", "The remaining notes are on the crystal's structure and ground state.", "The gap in r²SCAN+rVV10 is typically 20 to 30% too narrow, by our tests."], "caution": "Some of these results are doubtful; see the notes after them.", "structure": {"cell": {"a": 5.073, "b": 13.016, "c": 6.613, "beta": 104.12}, "sites": [["Hg", "4e", 0.0498, 0.0948, 0.031], ["C", "4e", 0.4349, 0.7218, 0.2381], ["N", "4e", 0.2422, 0.1726, 0.6271], ["N", "4e", 0.3063, 0.2265, 0.1504], ["N", "4e", 0.2864, 0.6347, 0.1874], ["N", "4e", 0.3406, 0.6828, 0.6942], ["N", "4e", 0.4519, 0.1193, 0.7199], ["H", "4e", 0.1215, 0.6406, 0.0631], ["H", "4e", 0.3904, 0.5675, 0.1956]], "relaxed_in": "r²SCAN+rVV10", "starting_structure": "a measured one from the Crystallography Open Database"}, "values": {"conductivity_W_per_m_K": null}, "ground_state": {"method": "r²SCAN+rVV10", "program": "dft", "energy_above_hull_meV_per_atom": 256, "magnetic_order": "none"}, "notes_on_the_results": {"notes": ["The conductivity isn't settled, since the calculation gives its phonons a mean width of 24.3% of their frequencies, counting none as over 100%, which is too wide for the method, whose limit is 8%. That width may be the method's error, since the crystal has stiff bonds, with phonons up to 3514 cm⁻¹, and where such bonds swing, as in a molecular ion, this method can overstate four-phonon scattering. Without four-phonon scattering, whose calculated rates are unsure once they are so high, the mean width would be 5.0%. The fitted force constants give no imaginary phonon.", "Much of the heat would pass by tunnelling between modes, which this method overestimates in a crystal of weakly bound layers, chains or molecules. The solution itself came to 1.74 W/(m K), as a mean over directions. That and the figures below may be far off, and count as no values. In our tests, crystals that were too anharmonic mostly came out at 0.4 to 0.9 times their measured conductivities, but CuI at 4 times. The force constants were fitted to the forces in 70 randomly displaced supercells, with Born charges found by perturbation theory with r²SCAN.", "By direction, the solution came to 1.75 W/(m K) along a, 2.24 along b and 0.74 along c, and its principal values are 0.36, 2.24 and 2.62. The lowest lies 24° from c. The lowest isn't settled, since much of it is tunnelling between modes, which this method overestimates across weakly bound layers or chains.", "The heat capacity is 2.49 MJ/(m³ K). In displacements as large as classical thermal motion's, the cubic forces are 15% of the harmonic ones. The strongest bonds set that figure, which says little of a loosely held atom. Over all the modes, most of which carry little heat, the phonons' widths are on average 24.3% of their frequencies, and would be 5.0% without four-phonon scattering. Four-phonon collisions make 35% of the scattering of those that carry the heat.", "Half of the heat is carried by phonons below 27 cm⁻¹, and nine tenths below 101, in a spectrum that reaches 3514 and whose widest gap runs from 1666 to 3317. Half is carried by free paths of over 3.1 nm, in modes that hold 0.71% of the heat capacity. Half is carried by phonons that are faster than 1.6 km/s, and half by those that live longer than 1.9 ps. These medians follow whichever modes still carry the heat, so more scattering can raise them.", "By frequency, in steps of 25 cm⁻¹ from zero, the shares of the heat are 46, 30, 9, 5, 3, 0, 1, 1 and 2%, with 3% above 225. By branch, counted from the lowest at each wavevector, the first 6 carry 16, 25, 15, 3, 13 and 4%, and the other 102 together 25%.", "These are the 8 modes with the largest shares of the heat on this mesh of 147 wavevectors, each with its number of equivalent wavevectors, its frequency, speed and lifetime, and their joint share: branch 3 at q = (0, 0, 1/7), ×2, 22 cm⁻¹, 4.3 km/s, 6.2 ps, 10.0%; branch 2 at q = (1/7, 0, −1/7), ×2, 20 cm⁻¹, 3.1 km/s, 4.7 ps, 5.2%; branch 2 at q = (1/7, 0, −3/7), ×2, 25 cm⁻¹, 3.6 km/s, 4.8 ps, 4.3%; branch 1 at q = (1/7, 0, 0), ×2, 13 cm⁻¹, 2.0 km/s, 8.0 ps, 3.9%; branch 2 at q = (0, 0, 1/7), ×2, 15 cm⁻¹, 2.2 km/s, 7.7 ps, 3.4%; branch 5 at q = (0, 1/3, 0), ×2, 31 cm⁻¹, 3.1 km/s, 1.9 ps, 2.3%; branch 5 at q = (0, 1/3, 1/7), ×4, 33 cm⁻¹, 2.5 km/s, 1.8 ps, 2.0%; branch 2 at q = (2/7, 0, −3/7), ×2, 25 cm⁻¹, 3.2 km/s, 2.9 ps, 2.0%. The modes nearest Γ also stand for the longer waves that the mesh misses, so their shares, and those of the lowest frequencies, depend on the mesh. The four-phonon rates are sampled at random, so the lifetime and share of a mode that is scattered mostly that way can be far off.", "It would be 12% higher without four-phonon scattering, the same with one isotope of each element, and the same by relaxation times, which treat every collision as resisting the flow. Tunnelling between modes gives 87% of it, or 1.5 W/(m K), which is left out of the shares of the heat above. In grains of 100 nm, whose walls scatter every phonon, it is 1.72 W/(m K), or 99% as much. That includes 1.5 W/(m K) of tunnelling, which was calculated again with the walls' scattering added to the modes' widths. Of the heat in those grains, tunnelling aside, half is carried below 28 cm⁻¹ and nine tenths below 106, and the lowest three branches carry 53%. Tunnelling isn't calculated again for the mean values without four-phonon scattering and with one isotope of each element, but is held at 1.5 W/(m K).", "By the fitted force constants, the lowest optical mode at Γ is 20 cm⁻¹, with 74% of its kinetic energy on Hg and 22% on N; and the lowest mode of the waves that double the cell, at q = (0, 1/2, 0), is 13 cm⁻¹, moving the atoms mostly along c, with 72% of its kinetic energy on Hg and 23% on N. Under 40 cm⁻¹ the fit can be off by tens of cm⁻¹, and can hide a weak instability. A mode can be low because its atoms are heavy, so these shares needn't show which atom is held most loosely.", "At 600 K its phonons are strongly damped. Heat then also shifts their frequencies, which is left out, and can change the value by a third or more. The widths and the four-phonon share may be too high, and the conductivity too low, since the crystal has stiff bonds, with phonons up to 3514 cm⁻¹, and where such bonds swing, as in a molecular ion, this method can overstate four-phonon scattering. Hydrogen's zero-point motion is large, and its effect on the force constants is left out. In our test, r²SCAN gave LiH 1.5 times its measured conductivity, and NaH 3 times a pressed pellet's.", "In its harmonic spectrum, by frozen waves, a mode at Γ or on the zone's boundary is too soft, beside the calculation's noise, to be sure of its frequency or that it's real."]}, "run_times": {"this_property": ["Drawing of randomly displaced supercells: 5 s on 4 vCPUs (AMD EPYC).", "r²SCAN+rVV10 single point, 74 runs: from 9 s (108 atoms, 2 k-points) to 90 s (180 atoms, 6 k-points) on 16 vCPUs (Intel Xeon), summing to 25 min.", "r²SCAN DFPT permittivity and Born charges with their ground state (36 atoms, 24 k-points, further k-points of its own for the field's response): 29 s on 16 vCPUs (Intel Xeon).", "phono3py and FourPhonon, phonon Boltzmann transport with three-phonon scattering and randomly sampled four-phonon processes, after a fit of force constants to given forces (36 atoms, 147 three-phonon q-points): 13 min on 16 vCPUs (AMD EPYC).", "Together these used 10 vCPU-hours."]}}